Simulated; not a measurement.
{"formula": "Nb3VO8", "space_group": "Cm", "property": "surface energy and work function", "of": {"face": "(0 0 1)", "terminations": ["2 O, with O at 0.23 Å beneath it as cut", "2 O, with NbVO at 0.45 Å beneath it as cut"]}, "method": {"name": "r²SCAN on a slab", "program": "dft", "known_error": "In our r²SCAN tests on four faces of Fe and Ni, work functions were 0.25 to 1.0 eV too low, and Fe's mean surface energy matched measurement; other magnets' are untested."}, "notes": ["The slab was started in the crystal's magnetic order, and no other was tried at the face.", "The surface stress is rough: in our test on one face of a metal, it went from 0.8 to 1.9 N/m with the mesh and the thickness.", "The moments are sizes, for each element's outermost atoms, however deep those lie. Each is within a sphere whose radius is about 0.4 of its atom's shortest bond, so a change in that bond at the face changes the value by that alone.", "The cut breaks 12.2 Nb–O (2.17 to 2.30 Å) and 4.1 V–O (2.24 Å) bonds per nm², for the two new faces together.", "The slab's two sides differ, so its energy and stress are their means, and any pair of numbers is in the order of the terminations.", "The slab's atoms weren't shaken in DFT, so any distortion that orders the orbitals at the face may have been missed. In our tests with a U on six faces whose ions have a choice of orbitals, shaking lowered two surface energies, by 12 and 23%.", "The slab is bare and stoichiometric. A learned potential (PET-OMat) chose its cut and starting positions, from which r²SCAN relaxed it, with its middle held. A reconstruction may have been missed, and no other thickness was tried.", "The remaining notes are on the crystal's structure and ground state.", "Without a U, r²SCAN can turn an insulating oxide or halide with moments into a metal.", "r²SCAN can give a metal moments that are too large, or that the real one lacks, and can choose the wrong order."], "caution": "Some of these results are doubtful; see the notes after them.", "values": {"mean_surface_energy_J_per_m2": 0.82, "work_function_eV": [2.97, 3.99], "mean_tensile_surface_stress_averaged_over_directions_N_per_m": 3.4, "outer_atoms_move_out_from_slab_middle_A": [{"O": {"least": -0.02, "greatest": 0.08}}, {"O": 0.05}], "moment_within_spheres_of_topmost_atoms_μB": [{"V": 1.85}, {"V": 1.77}], "their_moment_within_spheres_in_the_crystal_μB": [{"V": 1.77}, {"V": 1.77}]}, "structure": {"cell": {"a": 12.388, "b": 3.977, "c": 6.714, "beta": 106.66}, "sites": [["Nb", "2a", 0, 0, 0], ["Nb", "2a", 0.1054, 0, 0.5891], ["Nb", "2a", 0.7911, 0, 0.5654], ["V", "2a", 0.6946, 0, 0.9879], ["O", "2a", 0.0412, 0, 0.303], ["O", "2a", 0.1533, 0, 0.9262], ["O", "2a", 0.2771, 0, 0.6108], ["O", "2a", 0.5284, 0, 0.9986], ["O", "2a", 0.6327, 0, 0.6405], ["O", "2a", 0.7551, 0, 0.2875], ["O", "2a", 0.8438, 0, 0.9233], ["O", "2a", 0.957, 0, 0.6515]], "relaxed_in": "r²SCAN", "starting_structure": "a calculated one from the Alexandria database", "slab": {"atoms": 24, "thickness_A": 12.9, "surface_cell": {"a": 3.98, "b": 6.51, "gamma": 107.8}}}, "ground_state": {"method": "r²SCAN", "program": "dft", "energy_above_hull_meV_per_atom": 40, "magnetic_order": "ferromagnetic"}, "notes_on_the_results": {"notes": ["In r²SCAN+U (U = 1 eV on V) the crystal is a metal. Here it's relaxed and cut without the U, which our slabs keep only for closed shells, or for magnets with a clear gap. The slab's d or f electrons may still have settled in other orbitals than the crystal's, which isn't checked directly."]}, "run_times": {"this_property": ["The learned potential PET-OMat, first guess at the structure, which DFT may not use (12 atoms): 11 s on 4 vCPUs (AMD EPYC).", "The learned potential PET-OMat, screening and relaxations of candidate slabs, 3 runs (at most 96 atoms): from 82 s (1 face) to 4.4 min (15 faces) on 16 vCPUs, summing to 8.1 min.", "r²SCAN relaxation in a fixed cell, 4 runs (spin-polarised, cell with vacuum): from 81 s (24 atoms, 60 k-points, 9 steps) to 8.5 min (72 atoms, 18 k-points, 14 steps) on 16 vCPUs (AMD EPYC), summing to 16 min.", "r²SCAN single point, 8 runs (spin-polarised): from 65 s (24 atoms, 126 k-points, cell with vacuum) to 4.0 min (72 atoms, 45 k-points, cell with vacuum) on 16 vCPUs (AMD EPYC), summing to 17 min.", "r²SCAN single point with band energies (72 atoms, 45 k-points, bands at 17 k-points, spin-polarised, cell with vacuum): 5.6 min on 16 vCPUs (AMD EPYC).", "Together these used 12 vCPU-hours.", "These runs were for 4 cuts of its faces together."]}}